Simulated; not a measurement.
{"material": "amorphous Al₉₂Sc₈ oxide", "nominal_atomic_percent": {"Al": 36.8, "O": 60.0, "Sc": 3.2}, "how_its_cells_were_made": "The learned potential PET-MAD-S 1.6 cooled 6 melts of about 100 atoms (starting temperature 3100 to 3300 K) at 69 to 73 K/ps, with its pressure corrected to DFT's, to 45% of their starting temperature, and then to 300 K in a few ps. VASP, in r²SCAN+rVV10 without spin, then relaxed each glass's atoms and volume at 0 K. Springs kept the hot anions from pairing. So fast a quench leaves more disorder than a real glass has, and the composition may really crystallise or unmix.", "cells": 6, "density": {"method": "The volume that VASP's r²SCAN+rVV10 gave after the learned potential's quench.", "known_error": "It was 4% from the measured density (root mean square) in 45 oxide glasses and dense films.", "g_per_cm3": 3.2}, "thermal_conductivity": {"method": "Calculated by the harmonic theory of Allen and Feldman, in r²SCAN+rVV10 without spin, by our plane-wave PAW DFT code. That relaxed each cell's atoms again at its volume, to 0.003 eV/Å, and found its force constants by perturbation theory, at 500 eV and Γ. They were interpolated to 4×4×4 wavevectors, with the long-ranged forces of the Born charges. A mode's diffusivity sums its couplings to the others by the heat flux, and we gave that sum's delta function a Gaussian's standard deviation of 1.5 meV, which is four spacings of the lower half of the modes. The modes have Bose–Einstein statistics, and the structure is frozen at every temperature. Anharmonicity, the long free paths of sound waves, any electrons' heat and a film's interfaces are left out.", "known_error": "It usually reads low, and it failed its check on films. For about 55 bulk oxide glasses at room temperature, it gave a median 0.8 of the measured value, and 0.65 to 1.1 for eight in ten. About a quarter of those were measured as diffusivities, which we multiplied by our own heat capacities. For 19 oxide and nitride films the median was 0.8 too, but that range was 0.5 to 1.6, and it predicted the changes between one laboratory's films no better than assuming none. In–Zn and In–Ga–Zn oxides read 0.45 to 0.75, and no oxide of Hf or Zr could be checked. Other temperatures are nearly unchecked, and the cold values can be much lower still, as Si₃N₄'s was at 100 K.", "numerical_tests": "In tests on three to fourteen oxide cells each, other k-points, a higher cutoff or HSE06 moved the value at 300 K by under 2%. Twice the atoms moved Al₂O₃'s by 2%, and SiO₂'s by −1 ± 8%. VASP's force constants, with our own sum, agreed within 3% in two cells.", "cautions": ["Some of these results are doubtful; see the notes after them."], "at_300_k_w_per_m_k": 1.51, "its_standard_error_over_the_cells": 0.02, "by_cell_at_300_k_w_per_m_k": {"1": 1.52, "2": 1.58, "3": 1.47, "4": 1.47, "5": 1.49, "6": 1.52}, "thermal_diffusivity_at_300_k_mm2_per_s": 0.61, "by_temperature_w_per_m_k": {"100 K": 0.57, "150 K": 0.91, "200 K": 1.17, "250 K": 1.37, "300 K": 1.51, "400 K": 1.69, "500 K": 1.8, "600 K": 1.86}, "notes_on_the_results": {"cautions": ["In cells 5 and 6, halving or doubling the Gaussian changes the value at 100 K by 12 to 13%."]}}, "minimum_thermal_conductivity": {"method": "Cahill and Pohl's formula, for comparison, with the speeds of sound from Voigt's averages of VASP's r²SCAN+rVV10 elastic constants. For those a learned potential proposed how the ions follow a strain.", "known_error": "For about 75 oxides and nitrides, the value at 300 K was a median 1.0 times the measured one, and 0.7 to 1.6 for eight in ten. Such cells' Young's moduli average about a fifth under the measured ones, so the speeds are probably a tenth low.", "longitudinal_and_transverse_speeds_km_per_s": [7.97, 4.35], "at_300_k_w_per_m_k": 1.4, "at_high_temperature_w_per_m_k": 1.9}, "thermodynamics": {"method": "Our harmonic sums over the same r²SCAN+rVV10 modes of our DFT code, at constant volume.", "known_error": "They weren't checked against measurements. They leave out anharmonicity, expansion, the glass transition and the configurational entropy.", "heat_capacity_j_per_g_k": {"100 K": 0.22, "150 K": 0.392, "200 K": 0.545, "250 K": 0.672, "300 K": 0.772, "400 K": 0.91, "500 K": 0.993, "600 K": 1.05}, "vibrational_entropy_at_300_k_j_per_k_and_mole_of_atoms": 13.3, "zero_point_energy_mev_per_atom": 89.8}, "vibrations": {"method": "Our sums over the same harmonic r²SCAN+rVV10 modes and Allen–Feldman diffusivities of our DFT code, with the cells pooled. A participation ratio is 1 where all atoms share a mode's energy equally.", "known_error": "They weren't checked against measurements. In four cells of various glasses, VASP's wavenumbers agreed within about 5 cm⁻¹ (root mean square). So small a cell describes the lowest band poorly, and overstates a localised mode's participation ratio.", "columns": ["per cent of the modes", "their mean diffusivity in mm²/s", "per cent of the conductivity at 300 K", "their mean participation ratio at Γ", "per cent of the infrared intensity at Γ, by the Born charges of every cell"], "by_wavenumber_per_cm": {"0 to 100": [2.2, 1.494, 8.1, 0.32, 0.3], "100 to 200": [10.7, 0.797, 20.6, 0.47, 2.1], "200 to 300": [14.7, 0.705, 23.2, 0.49, 5.3], "300 to 400": [14.7, 0.639, 18.9, 0.5, 10.6], "400 to 500": [12.3, 0.569, 12.2, 0.49, 11.3], "500 to 600": [11.9, 0.444, 7.8, 0.45, 16.1], "600 to 700": [11.2, 0.318, 4.3, 0.37, 20.9], "700 to 800": [10.1, 0.278, 2.7, 0.31, 19.4], "800 to 900": [8.2, 0.276, 1.7, 0.25, 9.7], "900 to 1000": [3.4, 0.249, 0.5, 0.13, 3.3], "1000 to 1100": [0.5, 0.074, 0.0, 0.03, 0.9]}}, "dielectric_response": {"method": "Perturbation theory in r²SCAN+rVV10 by our DFT code, on a shifted 2×2×2 mesh, with the ions' part from the harmonic modes at Γ. One soft mode can dominate that part in a cell, so these are medians over every cell.", "known_error": "These weren't themselves checked against measurements. In 356 oxide cells both constants were a median 2% above those of a method in VASP, whose static constant erred by about 25% against measured oxides. That one was 1.6 to 1.8 times too high for five of nine films with much La or Zr, and only 0.4 to 0.6 of the four highest measured constants, those of Nb₂O₅, SrTa₂O₆, LaLuO₃ and a bismuth borate.", "electronic_dielectric_constant": 2.92, "static_dielectric_constant": 8.81, "mean_born_charges_e": {"Al": 2.77, "O": -1.88, "Sc": 3.48}}, "run_times": ["r²SCAN+rVV10 relaxation, perturbation theory with a field and Allen–Feldman sums in our DFT code, 6 runs (100 atoms): 319 to 420 s each on 16 vCPUs (AMD EPYC)."]}